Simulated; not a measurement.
{"formula": "Ca2ScTaO6", "space_group": "P2_1/c", "property": "lattice thermal conductivity", "of": {"temperature_K": 300}, "method": {"name": "the phonons' Boltzmann equation with three-phonon, four-phonon and isotope scattering, and wave-like tunnelling between branches, on forces from r²SCAN", "program": "The DFT code, phono3py 4.13 and FourPhonon 1.3, with our own scripts for the force constants", "known_error": "In our test of r²SCAN near 300 K on 44 crystals that are bonded in three dimensions, it lay typically 13% above single crystals' measured values and 50% above polycrystals', and one in ten was off by a factor of 2."}, "notes": ["The crystal is taken as perfectly ordered, and any mixing of its elements on one kind of site, as in a solid solution, would usually lower the conductivity, and greatly if their masses differ widely.", "The conductivity is a mean over directions, for the perfect lattice as it is at 0 K, whether or not that survives to this temperature.", "The force constants were fitted to the forces in 70 randomly displaced supercells, with Born charges found by perturbation theory with r²SCAN.", "The strongest bonds set the cubic forces' share, which says little of a loosely held atom.", "The carriers' medians are weighted by the heat that each mode carries, and that of the free path needn't be the product of the other two. These medians follow whichever modes still carry the heat, so more scattering can raise them.", "Branches are counted from the lowest at each wavevector.", "The phonons' mesh has 315 wavevectors, and a listed mode's share of the heat is that of all its equivalent wavevectors together. The modes nearest Γ also stand for the longer waves that the mesh misses, so their shares, and those of the lowest frequencies, depend on the mesh.", "Tunnelling between branches is in the conductivity, and is left out of the shares of the heat and of the medians.", "An element's sites are numbered in the order in which the structure lists them.", "Wavevectors q are in the reciprocal axes of the conventional cell.", "The values leave out spin–orbit coupling.", "The remaining notes are on the crystal's structure and ground state.", "In a wide-gap oxide of Ti, V, Nb, Ta, Mo or W, the gap in r²SCAN is typically 0 to 15% below the measured edge of absorption, by our tests."], "structure": {"cell": {"a": 5.487, "b": 5.655, "c": 9.586, "beta": 124.97}, "sites": [["Ca", "4e", 0.2612, 0.0507, 0.7486], ["Sc", "2a", 0, 0, 0], ["Ta", "2d", 0.5, 0, 0.5], ["O", "4e", 0.1598, 0.0337, 0.2573], ["O", "4e", 0.2576, 0.6964, 0.0492], ["O", "4e", 0.3601, 0.2108, 0.0536]], "relaxed_in": "r²SCAN", "starting_structure": "a calculated one from the Materials Project"}, "values": {"conductivity_W_per_m_K": 5.0, "conductivity_by_axis_W_per_m_K": {"a": 5.1, "b": 4.6, "c": 5.2}, "isotopically_pure_conductivity_W_per_m_K": 5.0, "conductivity_in_100_nm_grains_W_per_m_K": 3.6, "conductivity_by_axis_within_one_100_nm_grain_W_per_m_K": {"a": 3.7, "b": 3.4, "c": 3.8}, "frequency_below_which_heat_is_carried_in_100_nm_grains_cm-1": {"50%": 86, "90%": 284}, "percent_of_heat_by_the_lowest_three_branches_in_100_nm_grains": 61, "lattice_thermal_diffusivity_mm2_per_s": 1.9, "isochoric_heat_capacity_MJ_per_m3_K": 2.67, "heat_carriers": {"median_free_path_nm": 36, "median_speed_km_per_s": 3.5, "median_lifetime_ps": 8.3, "percent_of_heat_capacity_that_carries_half_the_heat": 0.55}, "frequency_below_which_heat_is_carried_cm-1": {"50%": 72, "90%": 234}, "percent_of_heat_by_frequency_cm-1": {"0 to 50": 25, "50 to 100": 47, "100 to 150": 11, "150 to 200": 5, "200 to 250": 3, "250 to 300": 3, "300 to 350": 2, "over 350": 4}, "percent_of_heat_by_branch": {"1": 26, "2": 22, "3": 23, "4": 4, "5": 3, "6": 1, "7 to 60": 20}, "modes_that_carry_the_most_heat": [{"branch": 3, "at": "q = (1/9, 0, −2/9)", "equivalent_wavevectors": 2, "frequency_cm-1": 58, "speed_km_per_s": 6.7, "lifetime_ps": 18, "percent_of_heat": 3.4}, {"branch": 3, "at": "q = (1/9, 0, −1/45)", "equivalent_wavevectors": 2, "frequency_cm-1": 54, "speed_km_per_s": 6.7, "lifetime_ps": 18, "percent_of_heat": 3.4}, {"branch": 3, "at": "q = (0, 1/7, 0)", "equivalent_wavevectors": 2, "frequency_cm-1": 61, "speed_km_per_s": 6.8, "lifetime_ps": 14, "percent_of_heat": 3.1}, {"branch": 1, "at": "q = (1/9, 0, −1/45)", "equivalent_wavevectors": 2, "frequency_cm-1": 32, "speed_km_per_s": 4.0, "lifetime_ps": 44, "percent_of_heat": 2.9}, {"branch": 3, "at": "q = (0, 1/7, 1/5)", "equivalent_wavevectors": 4, "frequency_cm-1": 86, "speed_km_per_s": 6.3, "lifetime_ps": 9.0, "percent_of_heat": 2.7}, {"branch": 3, "at": "q = (0, 0, 1/5)", "equivalent_wavevectors": 2, "frequency_cm-1": 62, "speed_km_per_s": 7.0, "lifetime_ps": 13, "percent_of_heat": 2.6}, {"branch": 3, "at": "q = (1/9, 1/7, −2/9)", "equivalent_wavevectors": 4, "frequency_cm-1": 84, "speed_km_per_s": 6.3, "lifetime_ps": 8.4, "percent_of_heat": 2.5}, {"branch": 1, "at": "q = (1/9, 0, −2/9)", "equivalent_wavevectors": 2, "frequency_cm-1": 35, "speed_km_per_s": 4.0, "lifetime_ps": 35, "percent_of_heat": 2.4}], "heat_capacity_weighted_anharmonic_linewidth_percent_of_frequency": 2.2, "cubic_forces_at_classical_thermal_displacements_percent_of_harmonic": 15, "four_phonon_percent_of_heat_carrying_phonons_scattering": 9, "tunnelling_percent_of_conductivity": 11}, "ground_state": {"method": "r²SCAN", "program": "dft", "energy_above_hull_meV_per_atom": 0, "magnetic_order": "none"}, "notes_on_the_results": {"notes": ["The conductivity would be 9% higher without four-phonon scattering, and unchanged in the relaxation-time approximation.", "Our own correction for the longest sound waves, which phono3py's mesh samples poorly, gives 16% of the conductivity.", "The grains' walls are taken to scatter every phonon. The conductivity in grains includes 0.57 W/(m K) of tunnelling, which was calculated again with the walls' scattering added to the modes' widths. The values by axis within one grain include tunnelling.", "Tunnelling isn't calculated again for the mean values without four-phonon scattering and with one isotope of each element, but is held at 0.57 W/(m K).", "By the fitted force constants, the lowest optical mode at Γ is 95 cm⁻¹, moving the atoms mostly along a, with 66% of its kinetic energy on Ta, 18% on O (11% on O2) and 13% on Ca; and the lowest mode of the waves that double the cell, at q = (0, 0, 1/2), is 74 cm⁻¹, moving the atoms mostly along a, with 55% of its kinetic energy on Ta, 20% on O and 16% on Ca. A mode can be low because its atoms are heavy, so these shares needn't show which atom is held most loosely.", "A separate calculation of its harmonic spectrum, by frozen waves, found no imaginary mode at its own wavevectors."]}, "run_times": {"this_property": ["Drawing of randomly displaced supercells: 2 s on 4 vCPUs (AMD EPYC).", "r²SCAN single point, 68 runs: from 8 s (80 atoms, 4 k-points) to 23 s (100 atoms, 2×2×2 k-mesh) on 16 vCPUs (AMD EPYC), summing to 15 min.", "r²SCAN single point, 6 runs (60 atoms, 6 k-points): 21 to 22 s each on 4 vCPUs (AMD EPYC), summing to 2.1 min.", "r²SCAN DFPT permittivity and Born charges with their ground state (20 atoms, 36 k-points, further k-points of its own for the field's response): 20 s on 16 vCPUs (AMD EPYC).", "phono3py and FourPhonon, phonon Boltzmann transport with three-phonon scattering and randomly sampled four-phonon processes, after a fit of force constants to given forces (20 atoms, 315 three-phonon q-points): 8.1 min on 16 vCPUs (AMD EPYC).", "Together these used 6.4 vCPU-hours."]}}